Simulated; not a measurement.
{"title": "A matched pair for the selective deposition of Ru: Ru(EtCp)₂, with BuSH as the inhibitor, on Ru(0001) and on InGaZnO₄", "precursor": "Ru(EtCp)₂ [bis(ethylcyclopentadienyl)ruthenium]", "inhibitor": "BuSH [butanethiol]", "co-reactant": "H₂ [hydrogen]", "series": ["Selective deposition: Ru(EtCp)₂ [bis(ethylcyclopentadienyl)ruthenium], after BuSH [butanethiol], on two surfaces. The first is bare Ru(0001), and the second is each member in turn"], "method": "Plane-wave PAW DFT, on periodic slabs. Learned potentials quenched any glass and proposed the poses and paths, and r²SCAN+rVV10 refined the lowest, so it gives the structures, bond lengths and charges. The other functionals' energies are single points on those structures, with hybrids only where the slab has a gap. A lower pose or path may exist, and only a few sorts of first reaction were searched. On a layer those were up to three sorts at what is left of the surface, and one attack on the inhibitor.", "known_errors": "Such calculations failed our test of whether they predict a measured selectivity. A kinetic rule, which we fixed beforehand, turned their energies into a call of growth on one surface, on the other, or with no selectivity. It was right for 22 of 50 published cases (44%), where always saying “no selectivity” is right for 25. Of the 25 selective cases it got 6 and had 3 backwards, and it called 9 of the other 25 selective. Where all the functionals agreed it was right for 19 of 38. On 24 further cases it got 11, as does that same guess. This tests the slabs, the energies and that rule together, and says nothing of any one energy's accuracy. The simpler comparisons of rates that are given here weren't tested themselves, and neither they nor the methods' agreement should be read as a forecast of whether or where a film grows. Each surface is one small, ideal patch, which is taken to stay as it is. A rate is that of the most reactive site that was found, however scarce, so a face with few such sites can seem as reactive as one with many. Steps, grain boundaries, dirt, later reactions, the precursor's decomposition in the gas and the growth of nuclei are left out, so a ratio of first steps' rates isn't a film's selectivity. This method's transition states missed our check against measurements: r²SCAN+rVV10 put 18 of 19, mostly of small molecules on silicon and metals, lower against the gas than experiments do, and was off by 0.38 eV on average (76% of their mean size, or 3.7 decades in a rate at 250 °C), and rev-vdW-DF2 by 0.30 eV (59%). A second check judged r²SCAN+rVV10's mean errors by pass marks that we fixed beforehand. Its measurements are mostly of small molecules, and its desorptions mostly of weakly bound ones, near 200 K. The 55 free-energy barriers to desorption from metals were 22% off, mostly too high, which passes, but is no better than guessing one value for all (rev-vdW-DF2 was 30% off, mostly too low, and misses). Without Au and Ag r²SCAN+rVV10's error is 32%, which would miss. The 31 on bare oxides and graphite were 18% off, which passes (rev-vdW-DF2 was 29% off, and misses). The 20 prefactors of desorption were 1.5 decades off, mostly too high, which only just passes, but is no better than guessing one value for all. The 16 free-energy barriers to a first reaction on metals were 26% off, mostly too low, which misses (rev-vdW-DF2 was 26% off, mostly too low, and misses). The 14 free-energy barriers to a layer's decomposition on metals were 51% off, mostly too high, which misses, and is no better than guessing one value for all (rev-vdW-DF2 was 50% off, and misses). The worst was four times too high, in a perfect layer that left its fragments no free site, and 3 more layers gave no value. The 10 chances that a precursor reacts at a collision were 4.2 decades off, too high in 8, which misses, and is no better than guessing one value for all (rev-vdW-DF2 was 4.0 decades off, too high in 8, and misses). About half of those references are our estimates from the dose that saturates a face, whereas the calculation is for its best site. The 12 chances that H₂ or CH₄ reacts at a collision with a metal were 1.6 decades off, too high in 12, which passes (rev-vdW-DF2 was 1.0 decades off, too high in 10, and passes). The 43 full layers' densities were 27% off, which misses. On metals the outcome was right for 42 of 43 molecules that react on heating, and 18 of 27 that leave whole, which misses. Another 5 of its slowest cases hadn't ended. No rate was checked for a precursor of Mo, Ru or Hf, on a native oxide, or for any precursor on a layer. The InGaZnO₄ slab isn't in its lowest form. The values here count from the slab as it was prepared, unless they say otherwise.", "definitions": "Energies are electronic ones, in eV, with no zero-point term. A binding energy, a top and a reaction energy count from the surface and the molecule apart, and are negative where they lie lower. A reaction's top is its highest saddle, or what stands in for one, and its products may lie higher still. Its barrier is that top above the whole molecule's bound state, as it's given. No barrier was searched between that state and the gas or a path's start, so the desorption barrier is taken as the binding's size. A reaction's values are those of the site where its path was followed, and its product may lie lower at another. A table of the fastest reaction's rates takes each method's own fastest at each temperature. But on a layer each reaction's way in from the gas was followed too, and gives the top where it's the harder step. A layer's loss counts from the intact layer, with any co-reactant apart. It's that of one of the better-held molecules, so a weaker one may go sooner, and the last ones later. A method that has no value for it is given r²SCAN+rVV10's in the fates. Those and the uptakes are a freshly dosed layer's, before any co-reactant. A star marks what is bound to the surface, and ·H a molecule or ligand that has taken up a hydrogen.", "rates": {"about": "Rates are by transition-state theory, from each named method's energies on r²SCAN+rVV10's structures, with a value for each temperature. The spread is the range of the methods' logarithms. rev-vdW-DF2 and optB88-vdW are close kin, so their agreement shows little. Gases are ideal, with their translation, rigid rotation, symmetry number and spin. Calculated vibrations are r²SCAN+rVV10's harmonic ones, of the whole molecule and of the surface's light atoms that it engages. A small imaginary one counts as real, and any under 50 cm⁻¹ is raised to that. Estimated vibrations come from a rule of ours, which turns a gas's rigid motions into soft vibrations and is fitted to calculated ones, so their prefactors are only typical ones. On 919 calculated states, most of them outside that fit, it misses the free energy's thermal part by 12% on average (about 13-fold in a rate at 280 °C), and by far more with bulky ligands, so it's shifted to match a like calculated state where there is one. For a bulky precursor that is bonded or reacting on an insulator's layer, that shift instead comes from fits of ours to how tightly its structure is held, made on about 4,000 calculated states. With each face left out in turn, they miss those states' thermal part by 5% on average (about threefold in a rate at 250 °C). They're less sure in the most crowded states, and at a top that is no saddle. On a conductor's layer the same fits are used, and are less sure, since they were made on insulators. They're corrected there by half of their mean miss on the clean face, for that precursor or else for others. Every site is taken to cover 0.2 nm², to match the calculated one, to ignore its neighbours and to trap each molecule that strikes it while it's empty. Desorption follows from that by detailed balance. “At once” marks a constant over kT/h, about 10¹³ s⁻¹, where this theory fails and no spread is given. A reaction's rate is how fast an unreacted site is converted for good, if that were its only reaction. A product can fall back until its by-product leaves, or until a further step uses it up, which is assumed to take a second. Only the time that a site spends unreacted is counted, so a rate can exceed that step's. A layer's group that leaves as a molecule counts as lost only once it's in the gas. An H atom that splits off an arriving molecule on a metal is assumed not to return. The rate includes the wait for a molecule, so it can't exceed the collisions, and methods that all reach that limit may still differ on the barrier. Tunnelling, other conformers and a weakly bound molecule's free gliding are left out, so the spread isn't the whole error. These are single steps on an ideal face, and not rates of growth.", "celsius": [150, 250, 350], "pressures_Pa": {"precursor": 10, "inhibitor": 100, "co-reactant": 100}}, "surfaces": {"Ru(0001)": {"is": "bare Ru(0001)", "work_function_eV": {"r²SCAN+rVV10": 5.15}}, "InGaZnO₄": {"is": "amorphous InGaZnO₄ with 6.9 OH per nm²", "note": "This is one patch of 1.2 nm² of one glass, whose sites differ from each other and from other patches'.", "slab's_band_edges_from_the_vacuum_eV": {"r²SCAN+rVV10": {"highest_filled": -5.87, "lowest_empty": -3.96}, "HSE06-D3(BJ)": {"highest_filled": -6.7, "lowest_empty": -3.64}}}}, "precursor_on_the_clean_surfaces": {"Ru(0001)": {"cell": "1.01 nm², 64 atoms before the gas, 3×3 k-points and 510 eV", "doubts": ["Some of these results are doubtful; see the notes after them."], "whole_molecule": {"shortest_distances_Å": {"its Ru to the face's Ru": 2.56, "its C to the face's Ru": 2.14}, "its_most_stretched_bond": "Ru–C, by 114%", "bader_charge_of_the_bound_molecule_e": -0.38, "binding_energy_eV": {"r²SCAN+rVV10": -3.15, "rev-vdW-DF2": -2.7, "optB88-vdW": -2.62, "spread": "0.53 eV (17%)"}, "vibrations": "calculated", "desorption": {"log10_prefactor_per_second_at_250_C": 18.1, "log10_rate_constant_per_second": {"r²SCAN+rVV10": [-20.3, -13.0, -8.0], "rev-vdW-DF2": [-15.0, -8.6, -4.3], "optB88-vdW": [-14.0, -7.9, -3.7], "spread": [6.3, 5.1, 4.3]}}}, "fastest_reaction_by_r²SCAN+rVV10_at_250_C": {"equation": "Ru(EtCp)₂ → C₁₄H₁₇Ru* + H*, by C–H scission", "doubts": ["Its top is the highest structure on the lowest way through all that DFT's search calculated, and may be no true saddle.", "Some of these results are doubtful; see the notes after them."], "sort": "scission of one of its C–H bonds", "lengths_at_its_top_Å": {"C–H, parting": 1.44}, "bader_charge_of_the_gas's_atoms_at_its_end_e": -0.59, "reaction_energy_eV": {"r²SCAN+rVV10": -3.94, "rev-vdW-DF2": -3.44, "optB88-vdW": -3.31, "spread": "0.63 eV (16%)"}, "vibrations": "calculated", "log10_prefactor_per_second_at_250_C": 13.0, "notes_on_the_results": {"doubts": ["An approximate top stands in for its transition state, so its rate is rough.", "On its path the molecule comes near its periodic image, so the values include that contact."]}}, "other_reactions": [{"equation": "Ru(EtCp)₂ → Ru(EtCp)* + EtCp*", "no_result": "DFT followed it, but its top, its product or its rate was unsound, so its values are left out. As calculated it wasn't clearly faster than those that are given, though it might be."}], "notes_on_the_results": {"doubts": ["The bound molecule comes within 2.3 Å of its periodic image, so its energy includes that contact.", "The bound molecule has a bond far longer than in the gas (Ru–C, by 114%), so it's only loosely called whole. Its binding, and the barriers that count from it, are those of a molecule that has already opened or partly come apart."]}}}, "inhibitor_on_the_clean_surfaces": {"Ru(0001)": {"cell": "1.01 nm², 64 atoms before the gas, 3×3 k-points and 510 eV", "whole_molecule": {"shortest_distances_Å": {"its S to the face's Ru": 2.3}, "bader_charge_of_the_bound_molecule_e": -0.01, "binding_energy_eV": {"r²SCAN+rVV10": -2.08, "rev-vdW-DF2": -1.77, "optB88-vdW": -1.71, "spread": "0.37 eV (18%)"}, "vibrations": "calculated", "desorption": {"log10_prefactor_per_second_at_250_C": 18.3, "log10_rate_constant_per_second": {"r²SCAN+rVV10": [-5.8, -1.2, 1.9], "rev-vdW-DF2": [-2.1, 1.8, 4.5], "optB88-vdW": [-1.4, 2.4, 4.9], "spread": [4.4, 3.6, 3.0]}}}, "fastest_reaction_by_r²SCAN+rVV10_at_250_C": {"equation": "BuSH → SBu* + H*, by S–H scission", "sort": "scission of its S–H bond", "lengths_at_its_top_Å": {"S–H, parting": 1.4}, "bader_charge_of_the_gas's_atoms_at_its_end_e": -0.54, "reaction_energy_eV": {"r²SCAN+rVV10": -3.55, "rev-vdW-DF2": -3.14, "optB88-vdW": -3.02, "spread": "0.53 eV (15%)"}, "vibrations": "calculated", "log10_prefactor_per_second_at_250_C": 12.3}, "other_reactions": [{"equation": "BuSH → C₄H₉S* + H*, by C–H scission", "doubts": ["Some of these results are doubtful; see the notes after them."], "r²SCAN+rVV10": {"reaction_energy_eV": -2.51}, "notes_on_the_results": {"doubts": ["Its reaction energy is that of a lower form of the product, to which no way was calculated."]}}]}, "InGaZnO₄": {"cell": "1.16 nm², 105 atoms before the gas, 1×1 k-points and 540 eV", "whole_molecule": {"shortest_distances_Å": {"its S to the face's Ga": 2.69, "its H to the face's O": 1.97}, "bader_charge_of_the_bound_molecule_e": 0.09, "binding_energy_eV": {"r²SCAN+rVV10": -1.01, "rev-vdW-DF2": -0.83, "optB88-vdW": -1.04, "HSE06-D3(BJ)": -0.98, "ωB97M-V": -0.94, "spread": "0.21 eV (21%)"}, "vibrations": "calculated", "desorption": {"log10_prefactor_per_second_at_250_C": 18.0, "log10_rate_constant_per_second": {"r²SCAN+rVV10": [7.3, 9.4, 10.7], "rev-vdW-DF2": [9.3, 11.0, 12.1], "optB88-vdW": [6.9, 9.1, 10.5], "HSE06-D3(BJ)": [7.6, 9.6, 11.0], "ωB97M-V": [8.0, 10.0, 11.2], "spread": [2.4, 1.9, 1.6]}}}, "fastest_reaction_by_r²SCAN+rVV10_at_250_C": {"equation": "OH* + BuSH → SBu* + H₂O", "sort": "condensation of its S–H with the face's O–H group", "lengths_at_its_top_Å": {"S–H, parting": 1.7, "H–O, forming": 1.18, "Ga–S, forming": 2.49}, "desorption_barrier_of_the_by_product_eV": {"r²SCAN+rVV10": 0.36, "rev-vdW-DF2": 0.14, "optB88-vdW": 0.14, "HSE06-D3(BJ)": 0.22, "ωB97M-V": 0.28, "spread": "0.22 eV (61%)"}, "vibrations": "calculated", "log10_prefactor_per_second_at_250_C": 12.6}, "other_reactions": [{"equation": "BuSH → SBu* + H*, by S–H scission", "r²SCAN+rVV10": {"reaction_energy_eV": -1.76}, "notes_on_the_results": {"doubts": ["A path with a saddle 0.31 eV lower was passed over, for its poorer product or its other stages."]}}]}}, "inhibitor_layers": {"Ru(0001)": {"form": "a layer of C₄H₉S from BuSH, held by S–Ru bonds (BuSH → C₄H₉S* + ½ H₂)", "molecules_in_the_cell": 9, "molecules_per_nm2": 5.7, "height_Å": 7.7, "bonds_to_the_face": {"S–Ru": {"for_each_molecule": 2.8, "mean_Å": 2.37}}, "share_of_the_face_hidden_from_above": 0.99, "widest_opening_from_above_Å": 0.2, "widest_opening_with_one_missing_Å": 2.3, "energy_of_adding_the_first_eV": {"r²SCAN+rVV10": -2.93, "rev-vdW-DF2": -2.64, "optB88-vdW": -2.6, "spread": "0.33 eV (11%)"}, "loss_by_heat": {"equation": "C₄H₉S* → C₄H₉* + S*", "doubts": ["Some of these results are doubtful; see the notes after them."], "reaction_energy_eV": {"r²SCAN+rVV10": 0.16, "rev-vdW-DF2": 0.11, "optB88-vdW": 0.09, "spread": "0.07 eV (44%)"}, "vibrations": "calculated and estimated", "log10_rate_of_crossing_its_top_per_molecule_per_second": {"r²SCAN+rVV10": [4.7, 6.3, 7.4], "rev-vdW-DF2": [5.4, 6.8, 7.8], "optB88-vdW": [5.0, 6.5, 7.6], "spread": [0.7, 0.5, 0.4]}, "notes_on_the_results": {"doubts": ["By r²SCAN+rVV10 at 250 °C its product mostly falls back, so its rate of crossing is an upper limit on its decomposing by this path.", "In C₄H₉S* → C₄H₉* + S* nothing was followed to the gas. Its products were reached by no joined path, and may still lie far above their lowest places. So the molecule may decompose nearly as fast as it crosses that top.", "Its reaction energy is that of a lower form of the product, to which no way was calculated.", "The layer is crowded, in that its weakest molecule gains 1.0 eV less than a lone one in r²SCAN+rVV10. Any one molecule's loss can relieve that, so a fast loss may only thin the layer.", "Some states of C₄H₉S* → C₄H₈ + SH* were found at another of the layer's molecules than its first path, so the atoms that are listed for those may be a bystander's."]}}, "loss_by_H₂": {"equation": "C₄H₉S* + H₂ → BuSH + H*", "doubts": ["Some of these results are doubtful; see the notes after them."], "note": "In r²SCAN+rVV10 its top is crossed far faster than this, and the rate is set by the escape of what leaves.", "reaction_energy_with_the_by_product_adsorbed_eV": {"r²SCAN+rVV10": 0.46, "rev-vdW-DF2": 0.58, "optB88-vdW": 0.65, "spread": "0.19 eV (41%)"}, "reaction_energy_with_the_by_product_in_the_gas_eV": {"r²SCAN+rVV10": 1.57, "rev-vdW-DF2": 1.49, "optB88-vdW": 1.74, "spread": "0.25 eV (16%)"}, "vibrations": "calculated", "log10_rate_per_molecule_per_second": {"r²SCAN+rVV10": [-9.5, -5.2, -2.9], "rev-vdW-DF2": [-7.8, -4.5, -2.4], "optB88-vdW": [-10.8, -6.9, -4.3], "spread": [3.0, 2.4, 1.9]}, "notes_on_the_results": {"doubts": ["Another proposed path, which might be lower, came to nothing in DFT.", "A stretch of its way has no located saddle, and a higher one may lie there.", "Its saddle is very loose, or another motion's.", "This is of H₂'s binding. No bound state of the whole molecule was found.", "The layer is crowded, in that its weakest molecule gains 1.0 eV less than a lone one in r²SCAN+rVV10. Any one molecule's loss can relieve that, so a fast loss may only thin the layer."]}}}, "InGaZnO₄": {"form": "a layer of C₄H₉S from BuSH, held by S–Ga bonds, in place of some of the face's OH (BuSH + OH* → C₄H₉S* + H₂O)", "molecules_in_the_cell": 6, "molecules_per_nm2": 5.2, "height_Å": 5.5, "bonds_to_the_face": {"S–Ga": {"for_each_molecule": 0.5, "mean_Å": 2.2}, "S–In": {"for_each_molecule": 0.3, "mean_Å": 2.65}, "S–Zn": {"for_each_molecule": 0.7, "mean_Å": 2.26}}, "share_of_the_face_hidden_from_above": 0.97, "widest_opening_from_above_Å": 1.3, "widest_opening_with_one_missing_Å": 1.9, "face's_protons_left_in_the_cell": {"O–H": 2}, "energy_of_adding_the_first_eV": {"r²SCAN+rVV10": -0.8, "rev-vdW-DF2": -0.75, "optB88-vdW": -0.9, "HSE06-D3(BJ)": -0.96, "spread": "0.21 eV (26%)"}, "loss_by_heat": {"equation": "C₄H₉S* + H* → BuSH", "doubts": ["Some of these results are doubtful; see the notes after them."], "note": "In r²SCAN+rVV10 its top is crossed far faster than this, and the rate is set by the escape of what leaves.", "reaction_energy_with_the_by_product_adsorbed_eV": {"r²SCAN+rVV10": 1.08, "rev-vdW-DF2": 0.99, "optB88-vdW": 0.96, "HSE06-D3(BJ)": 1.24, "spread": "0.28 eV (26%)"}, "reaction_energy_with_the_by_product_in_the_gas_eV": {"r²SCAN+rVV10": 2.04, "rev-vdW-DF2": 1.81, "optB88-vdW": 2.02, "HSE06-D3(BJ)": 2.21, "spread": "0.40 eV (20%)"}, "vibrations": "calculated", "log10_rate_per_molecule_per_second": {"r²SCAN+rVV10": [-4.4, -0.1, 2.7], "rev-vdW-DF2": [-1.7, 2.0, 4.4], "optB88-vdW": [-4.2, 0.1, 2.9], "HSE06-D3(BJ)": [-6.4, -1.8, 1.4], "spread": [4.7, 3.8, 3.0]}, "notes_on_the_results": {"doubts": ["The step C₄H₉S* + H* → BuSH uses up a cell's 2 remaining acidic H, so by itself it can take at most 2 of its 6 molecules, and only thins the layer.", "The layer is crowded, in that its weakest molecule gains 0.8 eV less than a lone one in r²SCAN+rVV10. Any one molecule's loss can relieve that, so a fast loss may only thin the layer."]}}}}, "precursor_on_a_full_layer": {"Ru(0001)": {"note": "These take the layer as given, though r²SCAN+rVV10 doesn't show it to stay at 150 or 250 or 350 °C.", "not_searched": ["The clean face's reaction Ru(EtCp)₂ → Ru(EtCp)* + EtCp* wasn't searched here."], "whole_molecule": {"shortest_distances_Å": {"its H to an inhibitor's H": 2.16}, "height_of_its_Ru_above_the_undisturbed_layer's_highest_heavy_atom_Å": 3.6, "bader_charge_of_the_bound_molecule_e": 0.01, "binding_energy_eV": {"r²SCAN+rVV10": -0.57, "rev-vdW-DF2": -0.49, "optB88-vdW": -0.75, "spread": "0.26 eV (46%)"}, "vibrations": "estimated", "desorption": {"log10_rate_constant_per_second": {"r²SCAN+rVV10": [12.7, "at once", "at once"], "rev-vdW-DF2": ["at once", "at once", "at once"], "optB88-vdW": [10.7, 12.1, 13.1]}}}}, "InGaZnO₄": {"note": "These take the layer as given, though r²SCAN+rVV10 doesn't show it to stay at 350 °C.", "cell": "1.16 nm², with 177 atoms in the slab and its layer, 1×1 k-points and a cutoff of 540 eV", "not_searched": ["The clean face's reaction Ru(EtCp)₂ → Ru(EtCp)* + EtCp* wasn't searched here."], "whole_molecule": {"shortest_distances_Å": {"its H to an inhibitor's H": 2.27}, "height_of_its_Ru_above_the_undisturbed_layer's_highest_heavy_atom_Å": 1.5, "bader_charge_of_the_bound_molecule_e": 0.01, "binding_energy_eV": {"r²SCAN+rVV10": -0.7, "rev-vdW-DF2": -0.63, "optB88-vdW": -0.98, "HSE06-D3(BJ)": -0.71, "spread": "0.35 eV (50%)"}, "vibrations": "estimated", "desorption": {"log10_prefactor_per_second_at_250_C": 18.2, "log10_rate_constant_per_second": {"r²SCAN+rVV10": [11.3, 12.6, "at once"], "rev-vdW-DF2": [12.1, "at once", "at once"], "optB88-vdW": [7.9, 9.9, 11.2], "HSE06-D3(BJ)": [11.1, 12.4, "at once"], "spread": [4.2, null, null]}}}}}, "comparison": {"about": "These are calculated steps on ideal slabs, and no forecast of whether or where a film grows, even where the methods agree. A rule that we built on such steps called 22 of 50 published cases of selective deposition rightly (44%), where always saying “no selectivity” gets 25. What follows comes from the same states as the rates above. The precursor's uptake is how often an empty site gains it for at least a second. Where the bound molecule stays that long, every collision is assumed to count, less any that a calculated saddle before that state turns back. Otherwise it's the collisions times the chance of its likeliest reaction that leaves its central atom there. It has a range where a product can fall back or carry that atom off, or where the whole molecule, if it ignored its neighbours, would fill most sites but leaves within a second, as the further step that uses that state up takes a second or no time. Where r²SCAN+rVV10 has a by-product leave within that second, its calculated exit is the further step, and gives no range. By our own criterion the inhibitor stays where a lone molecule takes the layer's form within 100 s at 100 Pa, and then can't return to the gas within a second. A form that loses an H to a metal, or an acidic one to a bare metallic nitride's N or a metal's adsorbed O (whose hop to the metal is assumed), stays instead unless it's over 0.2 eV uphill in free energy, with that H adsorbed or gone as H₂ at 0.1 Pa, and always where we lack the H's energy. The layer is then taken to be complete, unless heat removes one of its molecules, or takes one over the top of a scission on a metal (other than a β hydrogen's), within a second, which may only thin it, and the precursor then has no rate. Nor has it where a form that wouldn't last crosses such a top, or loses one of two fragments other than H, sooner than it returns to the gas. Otherwise, where no form stays the surface is taken to be clean, though a few molecules may still break there, and where only another form does, whose layer wasn't calculated, the precursor has no rate. A layer is full by our own cut-off on what a further molecule gains, and a missing molecule's site is as it was before the inhibitor came. Further bonds, cross-links and reactions of a molecule's leftover ligands are left out, and only a few sorts of loss were searched. A form that has given off a by-product is assumed not to return, though on a hydroxylated oxide it might, by taking a neighbouring OH's proton.", "the_inhibitor's_fate": {"Ru(0001)": {"r²SCAN+rVV10": ["thins or decomposes", "thins or decomposes", "thins or decomposes"], "rev-vdW-DF2": ["thins or decomposes", "thins or decomposes", "thins or decomposes"], "optB88-vdW": ["thins or decomposes", "thins or decomposes", "thins or decomposes"]}, "InGaZnO₄": {"r²SCAN+rVV10": ["stays", "stays", "is thinned by heat"], "rev-vdW-DF2": ["stays", "is thinned by heat", "is thinned by heat"], "optB88-vdW": ["stays", "is thinned by heat", "is thinned by heat"], "HSE06-D3(BJ)": ["stays", "stays", "is thinned by heat"], "ωB97M-V": ["stays", "stays", "is thinned by heat"]}}, "log10_of_the_precursor's_uptake_on_Ru(0001)_over_that_on_InGaZnO₄": {"without the inhibitor": {"r²SCAN+rVV10": ["0.0 to 18.8", 15.3, 12.8], "rev-vdW-DF2": [20.3, 16.4, 13.7], "optB88-vdW": ["0.0 to 15.8", 13.1, 10.9], "spread": [20.3, 3.3, 2.8]}}, "at_250_C": {"the inhibitor": "By r²SCAN+rVV10, on Ru(0001) the inhibitor thins or decomposes, and on InGaZnO₄ it stays. On Ru(0001) heat breaks up a better-held molecule of the layer in very roughly 10^-6 s (C₄H₉S* → C₄H₉* + S*, +0.2 eV), though its fragments may rejoin. What that leaves can differ from the calculated gap. On InGaZnO₄ heat removes a better-held molecule of the layer in about 10^0 s (C₄H₉S* + H* → BuSH, +2.0 eV), but that uses up the acidic H, and so only thins it. What that leaves can differ from the calculated gap. On InGaZnO₄ no rate is given for the layer's loss by H₂. By rev-vdW-DF2 and optB88-vdW, on InGaZnO₄ it is thinned by heat.", "without the inhibitor": "By r²SCAN+rVV10, on Ru(0001) the precursor binds by 3.2 eV and stays, and is assumed to be taken up at every collision, which is an upper limit, as any barrier on its way in is left out. On Ru(0001) its bound state already has a bond far longer than in the gas, and so is partly reacted. On InGaZnO₄ the precursor is taken up by reacting (O–H* + Ru(EtCp)₂ → O–Ru(EtCp)* + EtCpH), at under 10^-10 s⁻¹. On InGaZnO₄ that reaction may have an easier way than the one that is given, so the rate may be too low. Its calculated uptake is at least tenfold faster on Ru(0001) by all 3 methods."}}, "run_times": {"about": "Measured hours of all the calculations that this pair draws on, most of which other records share. A card is a GPU.", "programs": ["dft", "dft", "PET-MAD-S 1.6.0", "dft-python", "simple-dftd3 1.7"], "r²SCAN+rVV10": {"core_hours": 2821.55, "card_hours": 0.26}, "rev-vdW-DF2": {"core_hours": 245.55}, "optB88-vdW": {"core_hours": 288.84}, "HSE06-D3(BJ)": {"core_hours": 108.32}, "ωB97M-V": {"core_hours": 89.33, "card_hours": 0.01}, "searches, and other runs": {"core_hours": 1101.76, "card_hours": 0.36}}}